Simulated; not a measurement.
{"material": "Au(111) on KCl(001) (rock salt structure)", "family": "metal films on oxides and halides", "design": {"metal": "Au(111)", "substrate": "KCl(001)"}, "interface": "Au(111) on KCl(001) (rock salt structure)", "metal_structure": "fcc", "model": "A clean film on a clean face, at 0 K. It is strained to a common cell with at least six of its atoms to a layer, and never to a smaller one or a multiple of that, even where the two lattices match, so it usually meets the face at many different sites. The work of adhesion is the work to part them, or twice the metal's surface energy if that is less. The contact angle follows from it by the Young–Dupré equation.", "method": "r²SCAN+rVV10 with PAW, in the DFT code. The learned potential PET-MAD searched for the face's reconstruction and the film's placing, and DFT relaxed the lowest that it found, with the ceramic's lower half held and the film's outer layers rigid. There is no dipole correction. Each material's crystal, the ceramic's surface energy and the metal's were calculated once beforehand, and aren't among this design's timed runs. The crystals are from the DFT code, and a surface energy whose method isn't given above is from the DFT code.", "check_against_measurements": {"summary": "The work of adhesion was compared with published wetting, mostly read at second hand (Harding 1970, Ogino 1973, Li 1992, Gladkikh 2015, and others). Nearly all is of liquid drops, whose works were divided by 0.78, the median ratio of the liquids' measured tensions to the calculated surface energies. On 46 pairs, changes were 0.73 J/m² off, against 0.84 for predicting none, but changes of substrate alone were no better than predicting none, and Fe, Co and Ni on silica came out about 1 J/m² too low. So the least change is supported only for a change of metal. A single contact angle, fitted to all pairs, does better, at 0.60. Pairs that reacted in the laboratory were left out, though some are allowed here, such as Ti on MgO. The angle was not scored, and the height and the barrier are unchecked. Three pairs that were found later, on Y₂O₃ and BaTiO₃, were missed by 0.4 to 0.6 J/m², and leave those figures nearly as they are. Only 16 of the listed crystals were compared, so the rest are unchecked, as are films of Sb, Bi and compounds.", "properties": {"work of adhesion": {"bar": "missed, with an error in a change of 0.73 J/m² where at most 0.45 was allowed, and 73% of signs right where 80% were needed", "least_change_taken_as_resolved": "0.8 J/m²"}}, "failed": {"a work of adhesion's change between two substrates": "an error in a change of 0.68 J/m², against a bar of 0.45 and 0.60 for predicting no change"}}, "work_of_adhesion_J_per_m2": 0.4, "work_to_part_J_per_m2": 0.4, "work_to_part_before_sides_relax_J_per_m2": 0.41, "work_to_part_by_PET_MAD_J_per_m2": 0.14, "given_back_as_sides_relax_J_per_m2": {"film": 0.01, "ceramic": 0.0}, "contact_angle_degrees": 132, "metal_surface_energy_J_per_m2": 1.22, "ceramic_surface_energy_mean_of_both_faces_J_per_m2": 0.21, "first_layer_above_highest_ceramic_atom_angstrom": 3.1, "first_layer_to_nearest_ceramic_atom": {"Au–K": {"least_angstrom": 3.27, "mean_angstrom": 3.64, "film_atoms": 16, "film_atoms_near_the_least": 8, "near_means_within_angstrom": 0.35}, "Au–Cl": {"least_angstrom": 3.06, "mean_angstrom": 3.6, "film_atoms": 16, "film_atoms_near_the_least": 6, "near_means_within_angstrom": 0.35}}, "in_the_top_angstrom_of_a_cell_of_the_bare_face": "1 Cl and 1 K", "area_angstrom2": 116.6, "film_principal_strains": [0.0484, -0.0449], "angle_as_laid_between_film_shortest_in_plane_bond_and_face_shortest_repeat_degrees": 5.7, "k_mesh": [3, 2, 1], "electron_barrier_with_HSE06_edges_eV": 3.71, "ceramic_HSE06_gap_on_its_mesh_eV": 6.6, "barrier_range_over_the_middle_atoms_eV": 0.06, "barrier_definition": "The bulk's HSE06 conduction edge, lined up on the electrostatic potential at the slab's middle atoms, less the slab's r²SCAN+rVV10 Fermi level. The range is the span of those atoms' line-ups. That span is between single sites of a thin, relaxed slab, and isn't the mean's error. In 173 test designs the innermost atoms alone moved the mean by at most about 0.25 eV.", "structure_relaxed_by_PET_MAD": {"cell_angstrom": [[4.409, 8.818, 0.0], [-8.818, 8.818, 0.0], [0.0, 0.0, 27.807]], "elements": ["K", "K", "K", "K", "K", "K", "Cl", "Cl", "Cl", "Cl", "Cl", "Cl", "K", "K", "K", "K", "K", "K", "Cl", "Cl", "Cl", "Cl", "Cl", "Cl", "K", "K", "K", "K", "K", "K", "Cl", "Cl", "Cl", "Cl", "Cl", "Cl", "Au", "Au", "Au", "Au", "Au", "Au", "Au", "Au", "Au", "Au", "Au", "Au", "Au", "Au", "Au", "Au", "Au", "Au", "Au", "Au", "Au", "Au", "Au", "Au", "Au", "Au", "Au", "Au", "Au", "Au", "Au", "Au", "Au", "Au", "Au", "Au", "Au", "Au", "Au", "Au", "Au", "Au", "Au", "Au", "Au", "Au", "Au", "Au", "Au", "Au", "Au", "Au", "Au", "Au", "Au", "Au", "Au", "Au", "Au", "Au", "Au", "Au", "Au", "Au"], "positions_angstrom": [[-2.203, 6.613, 5.518], [-2.203, 11.022, 5.518], [-6.612, 6.613, 5.518], [-6.612, 11.022, 5.518], [2.206, 6.613, 5.518], [-2.203, 2.204, 5.518], [-4.409, 4.409, 5.5], [-4.409, 8.818, 5.5], [-4.409, 13.227, 5.5], [-8.818, 8.818, 5.5], [0.0, 4.409, 5.5], [0.0, 8.818, 5.5], [-4.409, 4.409, 8.635], [-4.409, 8.818, 8.635], [-4.409, 13.227, 8.635], [0.0, 0.0, 8.635], [0.0, 4.409, 8.635], [0.0, 8.818, 8.635], [-2.204, 6.613, 8.635], [-2.204, 11.022, 8.635], [-6.613, 6.613, 8.635], [-6.613, 11.022, 8.635], [2.204, 6.613, 8.635], [-2.204, 2.204, 8.635], [-2.205, 6.609, 11.785], [-2.204, 11.026, 11.79], [-2.211, 15.43, 11.78], [-6.622, 11.02, 11.798], [2.198, 6.613, 11.784], [2.199, 11.02, 11.789], [-4.412, 4.416, 11.784], [-4.408, 8.814, 11.818], [-4.418, 13.232, 11.799], [-0.007, -0.005, 11.776], [-0.008, 4.409, 11.772], [0.0, 8.822, 11.777], [0.998, 8.967, 15.049], [-1.216, 4.555, 15.062], [0.721, 11.72, 15.08], [-1.484, 7.312, 15.11], [-3.967, 5.66, 15.061], [-2.038, 12.823, 15.088], [-1.757, 10.066, 15.112], [-4.243, 8.414, 15.022], [-2.317, 15.579, 15.138], [-4.51, 11.17, 15.076], [-6.994, 9.517, 15.091], [3.751, 7.863, 15.054], [-4.797, 13.925, 15.035], [1.549, 3.457, 15.095], [-0.921, 1.803, 15.098], [1.265, 6.213, 15.11], [2.668, 9.137, 17.519], [0.463, 4.736, 17.537], [-2.012, 3.08, 17.529], [0.194, 7.495, 17.539], [-2.289, 5.83, 17.527], [-0.36, 13.003, 17.53], [-0.076, 10.246, 17.531], [-2.575, 8.59, 17.529], [-5.03, 6.941, 17.523], [-2.839, 11.348, 17.54], [-5.314, 9.69, 17.519], [-3.397, 16.863, 17.542], [-3.122, 14.1, 17.535], [-5.591, 12.451, 17.525], [0.747, 1.981, 17.541], [2.959, 6.384, 17.517], [-0.034, 0.503, 19.94], [2.17, 4.912, 19.94], [-0.31, 3.259, 19.94], [1.894, 7.668, 19.94], [-0.586, 6.015, 19.94], [-3.066, 4.361, 19.94], [1.619, 10.424, 19.94], [-0.861, 8.77, 19.94], [-3.341, 7.117, 19.94], [-1.137, 11.526, 19.94], [-3.617, 9.872, 19.94], [-6.097, 8.219, 19.94], [-1.412, 14.281, 19.94], [-3.892, 12.628, 19.94], [-6.372, 10.975, 19.94], [-4.168, 15.384, 19.94], [0.884, 8.954, 22.307], [-1.32, 4.545, 22.307], [0.609, 11.709, 22.307], [-1.596, 7.3, 22.307], [-4.076, 5.647, 22.307], [-2.147, 12.812, 22.307], [-1.872, 10.056, 22.307], [-4.352, 8.403, 22.307], [-2.423, 15.567, 22.307], [-4.627, 11.158, 22.307], [-7.107, 9.505, 22.307], [3.64, 7.852, 22.307], [-4.903, 13.914, 22.307], [1.435, 3.443, 22.307], [-1.045, 1.789, 22.307], [1.16, 6.198, 22.307]]}, "structure_relaxed_by_DFT": {"cell_angstrom": [[4.409, 8.818, 0.0], [-8.818, 8.818, 0.0], [0.0, 0.0, 27.807]], "elements": ["K", "K", "K", "K", "K", "K", "Cl", "Cl", "Cl", "Cl", "Cl", "Cl", "K", "K", "K", "K", "K", "K", "Cl", "Cl", "Cl", "Cl", "Cl", "Cl", "K", "K", "K", "K", "K", "K", "Cl", "Cl", "Cl", "Cl", "Cl", "Cl", "Au", "Au", "Au", "Au", "Au", "Au", "Au", "Au", "Au", "Au", "Au", "Au", "Au", "Au", "Au", "Au", "Au", "Au", "Au", "Au", "Au", "Au", "Au", "Au", "Au", "Au", "Au", "Au", "Au", "Au", "Au", "Au", "Au", "Au", "Au", "Au", "Au", "Au", "Au", "Au", "Au", "Au", "Au", "Au", "Au", "Au", "Au", "Au", "Au", "Au", "Au", "Au", "Au", "Au", "Au", "Au", "Au", "Au", "Au", "Au", "Au", "Au", "Au", "Au"], "positions_angstrom": [[-2.203, 6.613, 5.518], [-2.203, 11.022, 5.518], [-6.612, 6.613, 5.518], [-6.612, 11.022, 5.518], [2.206, 6.613, 5.518], [-2.203, 2.204, 5.518], [-4.409, 4.409, 5.5], [-4.409, 8.818, 5.5], [-4.409, 13.227, 5.5], [-8.818, 8.818, 5.5], [0.0, 4.409, 5.5], [0.0, 8.818, 5.5], [-4.409, 4.409, 8.635], [-4.409, 8.818, 8.635], [-4.409, 13.227, 8.635], [0.0, 0.0, 8.635], [0.0, 4.409, 8.635], [0.0, 8.818, 8.635], [-2.204, 6.613, 8.635], [-2.204, 11.022, 8.635], [-6.613, 6.613, 8.635], [-6.613, 11.022, 8.635], [2.204, 6.613, 8.635], [-2.204, 2.204, 8.635], [-2.193, 6.608, 11.724], [-2.198, 11.039, 11.736], [-2.206, 15.426, 11.714], [-6.621, 11.013, 11.738], [2.195, 6.618, 11.722], [2.207, 11.025, 11.729], [-4.402, 4.425, 11.758], [-4.394, 8.806, 11.802], [-4.427, 13.239, 11.784], [-0.006, -0.019, 11.76], [-0.01, 4.405, 11.764], [0.016, 8.829, 11.77], [1.042, 8.91, 14.854], [-1.174, 4.507, 14.865], [0.771, 11.664, 14.913], [-1.441, 7.262, 14.948], [-3.919, 5.603, 14.876], [-1.995, 12.772, 14.923], [-1.714, 10.019, 14.946], [-4.197, 8.361, 14.82], [-2.267, 15.527, 14.978], [-4.463, 11.119, 14.91], [-6.95, 9.465, 14.928], [3.794, 7.815, 14.866], [-4.753, 13.874, 14.833], [1.593, 3.4, 14.935], [-0.885, 1.754, 14.924], [1.319, 6.156, 14.949], [2.681, 9.115, 17.281], [0.475, 4.719, 17.3], [-1.988, 3.062, 17.292], [0.217, 7.483, 17.301], [-2.27, 5.806, 17.289], [-0.338, 12.99, 17.296], [-0.055, 10.229, 17.298], [-2.565, 8.569, 17.291], [-5.001, 6.928, 17.286], [-2.82, 11.329, 17.306], [-5.293, 9.672, 17.288], [-3.384, 16.846, 17.304], [-3.11, 14.079, 17.298], [-5.567, 12.436, 17.29], [0.761, 1.963, 17.308], [2.989, 6.365, 17.281], [-0.07, 0.536, 19.634], [2.134, 4.945, 19.634], [-0.346, 3.292, 19.634], [1.859, 7.701, 19.634], [-0.621, 6.048, 19.634], [-3.101, 4.394, 19.634], [1.583, 10.456, 19.634], [-0.897, 8.803, 19.634], [-3.377, 7.15, 19.634], [-1.172, 11.559, 19.634], [-3.652, 9.905, 19.634], [-6.132, 8.252, 19.634], [-1.448, 14.314, 19.634], [-3.928, 12.661, 19.634], [-6.408, 11.008, 19.634], [-4.203, 15.416, 19.634], [0.848, 8.987, 22.001], [-1.356, 4.578, 22.001], [0.573, 11.742, 22.001], [-1.632, 7.333, 22.001], [-4.112, 5.68, 22.001], [-2.183, 12.845, 22.001], [-1.907, 10.089, 22.001], [-4.387, 8.436, 22.001], [-2.458, 15.6, 22.001], [-4.663, 11.191, 22.001], [-7.143, 9.538, 22.001], [3.604, 7.884, 22.001], [-4.938, 13.947, 22.001], [1.4, 3.476, 22.001], [-1.08, 1.822, 22.001], [1.124, 6.231, 22.001]]}, "run_times": ["search of a film's placings with PET-MAD (100 atoms): 35 s on 16 vCPUs (AMD EPYC).", "r²SCAN+rVV10 relaxation of a slab, 5 runs (36 to 100 atoms): 37 to 179 s each on 16 vCPUs (AMD EPYC, Intel Xeon).", "r²SCAN+rVV10 relaxation of a joined cell (100 atoms): 276 s on 16 vCPUs (AMD EPYC).", "r²SCAN+rVV10 relaxation of a bare slab, 2 runs (36 atoms): 44 to 54 s each on 16 vCPUs (Intel Xeon).", "r²SCAN+rVV10 relaxation of a bare film in the DFT code, 2 runs (64 atoms): 109 to 174 s each on 16 vCPUs (Intel Xeon).", "r²SCAN+rVV10 single point of a crystal (2 atoms): 4 s on 16 vCPUs (AMD EPYC).", "HSE06 single point of a crystal (2 atoms): 28 s on 16 vCPUs (Intel Xeon).", "r²SCAN+rVV10 single point of a joined cell (100 atoms): 48 s on 16 vCPUs (Intel Xeon)."]}